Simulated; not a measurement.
{"formula": "NaBiMnCl6", "space_group": "P-31c", "property": "magnetocrystalline anisotropy and orbital moments", "method": {"name": "r²SCAN with spin–orbit coupling, in the projected form, by second variation", "program": "dft", "known_error": "On insulators with first-row d³ or high-spin d⁵ ions in our tests, it missed the measured anisotropy by up to 0.35 meV per magnetic atom. On eight of those in the DFT code, second variation missed by up to 0.13 meV, which was half of that crystal's measured value, and gave the wrong sign for one with a tiny anisotropy. r²SCAN has no unique form for spins that can tilt. On 60 random magnets with small cells, in the DFT code but with older PAW data and coarser k-meshes, the spin–orbit part in its multicollinear form, which we trust less, differed from the projected form's by a median of 21%, and had the other sign for 6. In the projected form, second variation came within 10% of self-consistent runs for 56 of the 58 of those that had both."}, "notes": ["These values belong to the calculated collinear order, which may well not be the real one, and another order would have others.", "With so heavy an element, second variation can be a third off a self-consistent result.", "The anisotropy is for 0 K, and includes the dipolar energy. We haven't tested the orbital moments against measurements.", "The remaining notes are on the crystal's structure and ground state.", "In our tests on five chlorides and bromides, the gap in r²SCAN with a U was up to 1.5 eV too narrow.", "With spin–orbit coupling a gap in r²SCAN+U+rVV10 is usually too narrow, so it needn't be nearer the real one than the gap without.", "r²SCAN+U+rVV10 can choose the wrong magnetic order, or give one to a crystal that really has none."], "caution": "Some of these results are doubtful; see the notes after them.", "values": {"anisotropy_constant_MJ_per_m3": 0.0025, "anisotropy_energy_meV_per_magnetic_atom": 0.0037, "easy_axis": "c", "direction_is_clear_of_the_known_error": false, "orbital_moments_μB": {"spins along c": {"Mn": 0.005}, "spins along [1 −1 0]": {"Mn": 0.005}}}, "structure": {"cell": {"a": 6.705, "c": 12.001}, "sites": [["Na", "2b", 0, 0, 0], ["Bi", "2c", "1/3", "2/3", 0.25], ["Mn", "2d", "2/3", "1/3", 0.25], ["Cl", "12i", 0.0203, 0.3602, 0.6277]], "relaxed_in": "r²SCAN+U+rVV10 (U = 1.7 eV on Mn)", "starting_structure": "a calculated one from the Alexandria database"}, "ground_state": {"method": "r²SCAN+U+rVV10", "program": "dft", "energy_above_hull_meV_per_atom": 0, "magnetic_order": "antiferromagnetic", "kind_of_order_is_decided_in_this_method": false}, "notes_on_the_results": {"notes": ["In the calculated order, spins are parallel out to 6.71 Å, and opposed in all of the Mn–Mn pairs at 7.14 Å and in all at 9.80 Å. The real crystal's pattern can be another.", "Spin–orbit coupling is added to the collinear state by second variation. In r²SCAN the spin moments within atomic spheres are Mn ±4.46, Cl ±0.03 μB. This calculation leaves out the U, so its moments and gap differ from the ground state's. Without spin–orbit coupling, and on a rough k-mesh, the gap is about 3.6 eV.", "The easy axis comes out as c. Spins at right angles to it, along [1 −1 0], cost 0.0037 meV per magnetic atom more, so K = 0.0025 MJ/m³. K is less than semilocal functionals usually miss by in an insulator, so which direction is easier isn't settled.", "In meV per magnetic atom, the energy along [1 −1 0] less that along c is made of +0.0389 from spin–orbit coupling in second variation and −0.0353 from the dipolar fields between the atoms (without a sample's shape). Half the change in each element's spin–orbit energy is Na +0.0000, Bi +0.0225, Mn +0.0233, Cl −0.0019. That splits what two elements cause together equally between them, and would add up to the first part if second order were exact.", "Orbital moments are means over a site's atoms, projected on orthogonalised (Löwdin) atomic orbitals, in second variation, and positive where parallel to the atom's spin.", "The dipolar part is summed over the spin density of the run without spin–orbit coupling. It leaves out each atom's field on itself, taking an atom to be all the points that lie nearest to it.", "In its projected form, r²SCAN sees the spin density only along the direction that is being tested, so a tilt of the spins away from that direction has no exchange field.", "The finest k-mesh has 256 points, with a smearing of 0.05 eV. The directions are compared by their free energies at that smearing. The PAW data and the cutoff, of 528 eV, are the defaults of the DFT code.", "The remaining notes are on the crystal's structure and ground state.", "The magnetic order is undecided, since the lowest states are too close to rank with confidence.", "The gap depends on the order: in r²SCAN+U+rVV10 and on the same k-points, another state, with a net moment of 5.0 μB per formula unit, has a gap that is 0.06 eV narrower."]}, "run_times": {"this_property": ["r²SCAN single point (18 atoms, 32 k-points, spin-polarised): 29 s on 4 vCPUs (Intel Xeon).", "NumPy and SciPy, dipolar sum over the spin density: 32 s on 4 vCPUs (Intel Xeon).", "r²SCAN single point with force-theorem magnetic anisotropy, continued from the converged state, 2 runs (18 atoms, 32 k-points, spin-polarised): 65 s and 2.5 min (256-point k-mesh for the non-self-consistent bands) on 4 vCPUs (Intel Xeon).", "Together these used 18 vCPU-minutes."]}}